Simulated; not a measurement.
{"formula": "Ba5SrO6", "space_group": "C2/m", "property": "point defect", "of": {"defect": "Sr vacancy"}, "method": {"name": "r²SCAN supercell at one k-point, searched from several starting structures in PBEsol, corrected for its size, and set against HSE06's band edges", "program": "VASP 6.6.1, with our DFT code for the band edges and the permittivity, and pydefect 0.10.1 for the correction", "known_error": "This sort of defect wasn't checked systematically, but donors' levels deeper than 0.1 eV were 0.4 eV from measured ones on average, and anion vacancies' 0.6 eV, and localised holes were up to 0.8 eV too deep; formation energies were 0.5 eV off for Schottky and Frenkel pairs, nearly all in halides, and a like calculation of neutral oxygen vacancies was 0.8 eV off."}, "notes": ["Charges from +2 to −2 were calculated, in a supercell of 48 atoms whose images lie 10.3 Å apart. There, at one mean-value k-point, away from Γ, VASP relaxed 13 defect structures with PBEsol, and then, with r²SCAN, the best at each charge that the defect held. A relaxation stops, often at its first step in the second functional, once it is predicted to gain under 4 meV more in the first or 8 meV in the second, and that gain is counted. One that runs out of steps may have up to 50 meV left. The size correction (after Kumagai and Oba) uses a static permittivity of 47 to 50 by axis.", "At a charge of 0 or above, the vacancy's holes can bond the anions around it in many ways. So further starting structures brought those anions together, or moved one towards the empty site. The most promising new structures, if any, were also relaxed in r²SCAN, and count where it finds them clearly lower. A still lower one isn't ruled out.", "The remaining notes are on the crystal's structure and ground state.", "The gap in r²SCAN is typically 20 to 30% too narrow, by our tests."], "caution": "Some of these results are doubtful; see the notes after them.", "structure": {"cell": {"a": 6.717, "b": 11.636, "c": 6.706, "beta": 109.49}, "sites": [["Ba", "2a", 0, 0, 0], ["Ba", "4g", 0, 0.3355, 0], ["Ba", "4h", 0, 0.1672, 0.5], ["Sr", "2d", 0, 0.5, 0.5], ["O", "4i", 0.2611, 0, 0.7452], ["O", "8j", 0.2415, 0.3398, 0.7439]], "relaxed_in": "r²SCAN", "starting_structure": "a calculated one from the Alexandria database"}, "values": {"host_band_gap_eV": 3.48, "stable_charges": null, "transition_levels": [{"charges": "0/-1", "above_valence_band_eV": null, "below_conduction_band_eV": null}, {"charges": "-1/-2", "above_valence_band_eV": null, "below_conduction_band_eV": null}], "formation_energy_with_fermi_level_at_valence_band_top_eV": {"0": null, "-1": 3.28, "-2": 3.74}, "formation_energy_with_fermi_level_in_mid_gap_eV": 0.26, "growth_for_these_energies": {"favours_the_defect": "most", "chemical_potentials_from_elements_at_0_K_eV": {"Sr": -4.85}, "in_equilibrium_with": ["the phases into which the crystal would decompose, in its place", "O₂ gas at 1000 K and 1 bar", "solid SrO from the Materials Project"]}, "opposite_growth": {"chemical_potentials_from_elements_at_0_K_eV": {"Sr": -0.49}, "in_equilibrium_with": ["the phases into which the crystal would decompose, in its place", "solid BaO from the Materials Project", "solid SrO from the Materials Project", "solid Ba₂O from our own calculations"], "adds_to_formation_energy_eV": 4.36}, "unpaired_electrons": {"-1": 1, "-2": 0}}, "ground_state": {"method": "r²SCAN", "program": "our DFT code", "energy_above_hull_meV_per_atom": 13, "magnetic_order": "none"}, "notes_on_the_results": {"notes": ["Aligned by the mean electrostatic potential, HSE06's valence-band top lies 0.73 eV below r²SCAN's, and its conduction-band bottom 0.30 eV above r²SCAN's, whose gap is 2.45 eV with the supercell's settings. Unless it is said below, a deep level stays put while those edges move, so its depth changes by that edge's shift.", "The level (0/−1) isn't given: a further hole may well be held like the one before it, but this method can't show how deeply. At the level (−1/−2) the hole is localised on a single O (one with 5 Ba neighbours), though it is at the point of spreading. Its energy is taken from the orbital that it empties, in the distorted cell with that orbital filled, since r²SCAN would spread it out, and moves with the valence-band top from r²SCAN to HSE06. It isn't known whether the defect can turn positive.", "At a charge of −2, its 6 nearest O (at first 2.65 Å away) move about 0.35 Å outwards. At a charge of −1 the defect has the localised hole. 74% of its orbital is on one O, with 10% on another O and 7% on one Ba, up to 5.3 Å away. The first O's 5 bonds to Ba, of 2.56 to 2.72 Å, lengthen by between 0.03 and 0.18 Å.", "At a charge of 0 it or the atoms near it can rearrange, but the best such structure that was found seems to miss being stable by 0.33 eV (which isn't settled) where it comes nearest: one O atom nearby moves 1.1 Å towards the site, and then has 1 O at 1.52 Å, while one other O atom moves 1.1 Å towards the site.", "These energies put the crystal 13 meV per atom above its competing phases of other formulas, which is within the functional's error, so it is taken as level with them, which narrows the chemical potentials' range or fixes them.", "The following capture's numbers are only for information, and aren't settled, since its level isn't. At a charge of −1 the defect can capture an electron from the conduction-band bottom, which frees 3.01 eV. Its luminescence isn't settled, since no structure was found in which the atoms are at rest and the carrier is still tightly trapped in the same way.", "These further numbers aren't settled. A state at a charge of +1 isn't counted, since this method can't put a further, loosely held hole on the same footing as the trapped first one. If it is counted, then by r²SCAN's own states, at +1, 0 and −2, without the trapped one, (+1/−2) lies 0.50 eV above the valence-band top. With the Fermi level at (−1/−2), the uncounted state at a charge of +1 lies 0.10 eV below the two that cross there. That leaves the list of stable charges and the levels (0/−1) and (−1/−2) unsettled.", "By this method a hole also traps itself in the perfect crystal, by 0.25 eV, so no more than the rest of its depth binds it to the defect.", "These numbers aren't settled, and are only for information. The charges that came out stable are 0, −1 and −2. With the Fermi level at the valence-band top, the formation energy came out at 3.27 eV or less at a charge of 0. A bound isn't a run's energy, but that of the next charge with a weakly bound carrier added. Counted from the valence-band top, the runs put the level (−1/−2) at 0.47 eV.", "O₂ is taken as no richer than at 1000 K and 1 bar, and all else is at 0 K. With the Fermi level less than 1.61 eV below the conduction-band bottom its energy is below zero, so it would form until it had pushed the Fermi level back.", "Only the nearest neighbours are listed, so longer bonds may be left out. HSE06 often makes so wide a gap too narrow, by a few tenths of an eV or, in the widest, by over 2 eV, so levels may lie further from one edge or both than is given, and one just inside the true gap may be missed. The edges' error also passes into the formation energies of charged states, and of those with a shallow or localised carrier."]}, "run_times": {"this_property": ["Our DFT code, r²SCAN single point (12 atoms, 36 k-points): 8 s on 4 vCPUs (Intel Xeon 6975P-C).", "Our DFT code, HSE06 single point with band energies (12 atoms, 36 k-points, bands at 1 k-point): 40 s on 16 vCPUs (AMD EPYC).", "Our DFT code, r²SCAN single point with band energies (12 atoms, 100 k-points, bands at 4 k-points): 15 s on 4 vCPUs (Intel Xeon Platinum 8124M).", "Our DFT code, r²SCAN DFPT Γ-point phonons, permittivity and Born charges with their ground state (12 atoms, 4×4×4 k-mesh, further k-points of its own for the field's response): 95 s on 4 vCPUs (Intel Xeon 6975P-C).", "pydefect, finite-size charge corrections, 15 runs: 2 to 4 s each on 4 vCPUs, summing to 35 s.", "Its runs, timed or not, include those on the perfect crystal, and any on an element, but not those behind its hull of competing phases."]}}